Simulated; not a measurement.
{"formula": "Pt7SnGe2", "space_group": "I4/mmm", "property": "optical response and colour of a metal", "method": {"name": "r²SCAN", "program": "dft", "known_error": "In our tests on 21 metals, its reflectance near 633 nm missed the measured one by 4 percentage points in the median, but by 19 to 28 in copper, TiN and AuAl₂, and in an earlier test by 38 in VN."}, "notes": ["The spectrum is that of independent particles, without local fields or spin–orbit coupling. The free electrons' damping isn't calculated, but taken as 0.1 eV. The transitions between bands are smeared by 0.1 eV, and their lifetimes, which would smooth peaks and dips, are left out.", "A reflectance is a flat surface's at normal incidence, and the colour is that of its mirror reflection in daylight. They and ε are means over polarisations. The film is free-standing and has that mean ε, and the sunlight is AM1.5G. The sphere is far smaller than the wavelength, and a value for a range is a mean over photon energy.", "The lowest plasmon is taken as the first energy at which ε₁ rises through zero with an ε₂ under 2, or under 5 if that zero is sharp. The strongest peak of energy loss can lie far higher. Over 8 eV ε₁ often grazes zero, so the plasmon can be many eV wide, and another zero could have counted. Its energy hasn't been tested against measurement."], "structure": {"cell": {"a": 4.023, "c": 20.309}, "sites": [["Pt", "2a", 0, 0, 0], ["Pt", "4d", 0, 0.5, 0.25], ["Pt", "8g", 0, 0.5, 0.1006], ["Sn", "2b", 0, 0, 0.5], ["Ge", "4e", 0, 0, 0.1743]], "relaxed_in": "r²SCAN", "starting_structure": "a calculated one from the Alexandria database"}, "values": {"unscreened_plasma_energy_of_free_electrons_eV": 4.41, "least_unscreened_plasma_energy_over_polarisations_eV": 4.27, "polarisation_of_plasmon_and_onset": "none, as they are those of the mean ε", "lowest_plasmon_eV": 17.18, "interband_onset_eV": null, "reflectance_percent": {"450 nm": 57, "550 nm": 59, "633 nm": 58, "650 nm": 59}, "permittivity_at_633_nm": {"ε1": -0.73, "ε2": 25}, "interband_ε2": {"0.5 eV": 42, "0.75 eV": 38, "1 eV": 34, "1.25 eV": 29, "1.5 eV": 32, "2 eV": 25, "3 eV": 14, "5 eV": 7.4}, "plasmonic_quality_−ε1/ε2_at_633_nm": 0.03, "colour_CIELAB": {"L*": 81, "a*": 0, "b*": 2, "C*": 2}, "sunlight_absorbed_by_an_opaque_piece_percent": 41, "daylight_through_a_10_nm_film_percent": 19, "width_of_hyperbolic_range_eV": 0.0, "absorption_of_a_small_sphere_in_water_um2_per_um3": {"400 to 700 nm": 14, "700 to 1350 nm": 4.3}, "mean_interband_ε2_from_800_to_2500_nm": 35}, "ground_state": {"method": "r²SCAN", "program": "dft", "energy_above_hull_meV_per_atom": 18, "magnetic_order": "none"}, "notes_on_the_results": {"notes": ["The free electrons' plasma energy is 4.41 eV (4.3 across c and 4.7 along c). The mean ε₁ first rises through zero at 0.95 eV, but with an ε₂ of 38 that is too damped to count as a plasmon. The lowest zero that is sharp, or has little loss, is the plasmon at 17.18 eV.", "The mean ε₂ of the transitions between bands is already over 1 at 0.3 eV, the lowest energy that is looked at, so no onset is given. A clear window, in which it stays under 1 just above the plasmon, is looked for only where the plasmon lies under 5 eV.", "At 633 nm, by axis, ε is 4.3 + 24i across c and −11 + 28i along c. Depending on the polarisation, it reflects 54% across c and 67% along c, a contrast of 12 points by the unrounded values.", "The absorption of a small sphere of it in water has no strong, clear peak between 0.5 and 5 eV, but rises to 55 μm² per μm³ by 5 eV. The sphere's plasmon needs ε₁ near −3.5 and a small ε₂.", "From 6.78 eV to 7.72 eV, ε₁ is negative for one polarisation and positive for another, and that is the widest of several such stretches. But to count as hyperbolic it has to be larger in size than ε₂ in both, and no such range is 0.05 eV wide. Within that stretch it comes nearest at 7.47 eV, where ε is −0.26 + 5.8i across c and 0.30 + 6.3i along c."]}, "run_times": {"this_property": ["r²SCAN single point with independent-particle optics (10 atoms, 512 k-points, 171 bands, k·p interpolation between the k-points): 3.0 min on 4 vCPUs (AMD EPYC)."]}}